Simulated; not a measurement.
{"formula": "NpAm4O10", "space_group": "I4/mmm", "property": "Mössbauer parameters", "of": {"nucleus": "237Np"}, "method": {"name": "r²SCAN", "program": "dft", "known_error": "In our tests its isomer shifts missed 6 measured ones by 6 mm/s on average, of a range of 92."}, "notes": ["The parameters are for atoms at rest. They are calculated with harder PAW data than usual. Velocities are for the γ ray of 59.54 keV. The coupling is eQVzz, for the ground level's tabulated quadrupole moment Q of +3886 mb (Stone, IAEA, INDC(NDS)-0833, 2021).", "The isomer shift is against NpAl₂, from the density at the nucleus by a straight line that is fitted to the measured shifts of 6 sites. So few sites, of which only one is in a metal, make the known error itself unsure. The one of Np(VI) was missed by 16 mm/s when it was left out of the fit. We haven't compared this nucleus's calculated couplings with measured ones.", "Spin–orbit coupling is left out, which can move the gradients at and beside Np and Am. In our tests it moved some heavy elements' by next to nothing, and Bi's in Bi₂Se₃ by over half.", "The gradients are those of the magnetic state, whose order, uneven filling of the orbitals or slight distortion can give a site a gradient or an asymmetry that the structure's symmetry forbids.", "The remaining notes are on the crystal's structure and ground state.", "Nearly all the compounds of Am from which the hull is built are copies of like elements' compounds, so a missing competing phase is likelier than usual.", "A partly filled 5f shell has several states in r²SCAN, and a calculation can end in one that is up to 0.1 eV per atom above the lowest, with another gap and another ranking of the magnetic orders. In our tests against measurement, r²SCAN bound trivalent americium too weakly, by about 0.8 eV for each Am atom, and tetravalent by 0.4. So it can make americium divalent where it really isn't.", "The ground state's moments on neptunium and americium are the spins alone, without the orbital moments that spin–orbit coupling brings. The real moments on neptunium and americium, and their order, may be quite different, or they may vanish.", "r²SCAN can give a metal moments that are too large, or that the real one lacks, and can choose the wrong order."], "structure": {"cell": {"a": 3.804, "c": 26.988}, "sites": [["Np", "2a", 0, 0, 0], ["Am", "4e", 0, 0, 0.2002], ["Am", "4e", 0, 0, 0.3992], ["O", "4d", 0, 0.5, 0.25], ["O", "8g", 0, 0.5, 0.0481], ["O", "8g", 0, 0.5, 0.1501]], "relaxed_in": "r²SCAN", "starting_structure": "a guess, made by putting other elements into another crystal's structure, with its cell estimated from like compounds, by learned potentials and a fit to DFT's volumes"}, "values": {"sites": {"Np": {"isomer_shift_mm_per_s": -19, "quadrupole_coupling_mm_per_s": null}}}, "ground_state": {"method": "r²SCAN", "program": "dft", "energy_above_hull_meV_per_atom": 13, "magnetic_order": "ferromagnetic"}, "notes_on_the_results": {"notes": ["At Np the calculation gives a quadrupole coupling eQVzz of −8.64 mm/s, from Vzz = −4.42 along c and η = 0, with Vzz in 10²¹ V/m².", "No quadrupole coupling is given as a value, since the f shell may be partly filled, and this calculation can't be relied on for which of its orbitals are filled.", "No hyperfine field is given, since at Np it usually comes mostly from the 5f electrons' orbital moment, which needs spin–orbit coupling.", "The remaining notes are on the crystal's structure and ground state.", "The crystal lies 13 meV per atom above another structure of this formula, one built by analogy in space group C2/m.", "r²SCAN puts the filled 5f levels of neptunium and americium too high and the empty ones too low, which can close a gap, and then makes its magnetic order unreliable. Such salts are usually insulators, so the real crystal may well have a gap.", "Spin–orbit coupling takes the ground state's density of states at the Fermi level from 0.62 to 0.75 per eV per atom."]}, "run_times": {"this_property": ["r²SCAN single point with electric field gradients, 2 runs (15 atoms, spin-polarised, 800 eV cutoff): 3.8 min (484 k-points) and 6.7 min (1,152 k-points) on 16 vCPUs (Intel Xeon)."]}}